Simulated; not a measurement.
{"material": "amorphous Al₀.₇Y₀.₃O₁.₅ on monolayer MoTe₂", "family": "amorphous insulators on monolayer channels", "design": {"channel": "MoTe2", "host": "Al", "guest": "Y", "share": 0.3, "nitrogen": 0}, "what": "one periodic stack of amorphous Al₀.₇Y₀.₃O₁.₅ and monolayer MoTe₂, with two interfaces", "formula": "Al45Mo12Y19H8O100Te24", "method": "A stack is periodic, with one perfect trigonal prismatic sheet of 12 formula units between the two faces of a film of the insulator. The film was melted and quenched alone by the learned potential PET-MAD, with every mass set to 25 u, and four hydrogens on each face, which extra anions balance (two H₂O in an oxide). Restraints kept it within 21 Å, the anions apart, and each hydrogen on an anion near its face. That potential, with D3's dispersion, laid the sheet on the film and set the stack's height. Then r²SCAN+rVV10 relaxed its atoms for up to about eight steps at Γ, and r²SCAN at one other k-point lined up the sheet and the film's middle by the potentials at their atoms. The insulator's edges are medians over 6 cells of the glass alone, which PET-MAD quenched and r²SCAN relaxed. They are from PBE0 with 1/ε∞ of exact exchange, in one snapshot of PET-MAD's zero-point and 300 K vibrations. The sheet is cut from the 2H crystal, as r²SCAN+rVV10 relaxes that. Its edges are the free sheet's in HSE06, each moved as spin–orbit coupling moves r²SCAN's. The code is our DFT code, but for the crystal, the spin–orbit shifts and the glass's ε∞, which are VASP's.", "check_against_measurements": {"summary": "This method failed its check, against 20 barriers for holes by photoemission on MoS₂ and WS₂ of one or more layers. A change of insulator was 1.31 eV off (root mean square), where 0.5 was allowed and predicting no change gives 1.28. The values were 1.0 eV off, and the worst, one each of TiO₂ and ZnO, 2.5 eV. Three changes of channel on silica were 0.95 eV off, against 0.57. Six conduction edges by internal photoemission were from 0.4 eV too low to 1.4 eV too high. These figures are from before hydrogen was tethered to the anions in the melt. The channel's gap, which the barrier for electrons subtracts, is unchecked, as are the density, the permittivity and the bonds.", "properties": {}}, "caveats": ["The barriers rest on the dipoles of the film's faces, which the potential and the assumed amount of hydrogen set, and the standard errors leave that out. The potential feels no long-range field, and nothing keeps a film unpolarised. So a stack's barriers are for the film's middle, between faces whose own can differ by 2 eV. An insulator that is grown on a sheet may meet it quite differently, and its screening of the sheet's gap isn't included.", "A stack has a gap if r²SCAN gives it over 0.3 eV at its one k-point. The others are averaged in, and the mean is unsound if they are the majority.", "By our own rule, a cell is partly crystallised if its cations' strongest Bragg peak is over half a perfect crystal's. Glassy ones have 0.15 to 0.4 of it, and some lie between.", "The hybrid's gaps of these glasses can miss those of real films by about 2 eV either way. Silica's is 9.9 eV against a measured 8.9 (Afanas'ev and Stesmans, 2000).", "The quick quench leaves defects in some films, such as molecules of water, or silicon with under four anions."], "this_stack": {"electron_barrier_ev": 1.599, "hole_barrier_ev": 3.605, "r2scan_gap_at_one_k_point_ev": 1.498}, "mean_of_all_stacks": {"electron_barrier_ev": 2.07, "hole_barrier_ev": 3.133, "percent_with_a_gap": 100.0}, "partly_crystallised": false, "strongest_bragg_peak_of_the_cations": 0.192, "closest_pair_across_without_hydrogen": {"atoms": "Te–O", "angstrom": 2.77}, "hydrogens_on_no_anion": 0, "oxygens_with_two_or_more_hydrogens": 0, "quench_ps": 13.8, "structure_from_learned_potential": {"lattice_angstrom": [[12.271, 0.0, 0.0], [-6.135, 10.627, 0.0], [0.0, 0.0, 26.241]], "sites_fractional": [["Mo", 0.1544, 0.6605, 0.0622], ["Te", 0.819, 0.3276, 0.9916], ["Te", 0.8223, 0.3263, 0.1295], ["Mo", 0.3226, 0.9946, 0.0627], ["Te", 0.9884, 0.6591, 0.995], ["Te", 0.9882, 0.6599, 0.1314], ["Mo", 0.1556, 0.1622, 0.0613], ["Te", 0.8196, 0.826, 0.9948], ["Te", 0.8199, 0.8256, 0.1301], ["Mo", 0.3194, 0.4926, 0.0614], ["Te", 0.9874, 0.1586, 0.9919], ["Te", 0.9899, 0.1644, 0.1287], ["Mo", 0.4863, 0.8262, 0.0619], ["Te", 0.1546, 0.4952, 0.9922], ["Te", 0.1503, 0.491, 0.1283], ["Mo", 0.4881, 0.3264, 0.0617], ["Te", 0.1556, 0.9935, 0.9952], ["Te", 0.1548, 0.9953, 0.1306], ["Mo", 0.6522, 0.6593, 0.0623], ["Te", 0.3224, 0.3275, 0.9927], ["Te", 0.321, 0.3274, 0.1305], ["Mo", 0.8215, 0.9944, 0.0618], ["Te", 0.4869, 0.6599, 0.9934], ["Te", 0.4842, 0.6589, 0.1307], ["Mo", 0.6543, 0.1608, 0.0611], ["Te", 0.3208, 0.8277, 0.9937], ["Te", 0.3208, 0.8272, 0.1312], ["Mo", 0.8216, 0.4933, 0.0623], ["Te", 0.4866, 0.1593, 0.9929], ["Te", 0.4894, 0.1606, 0.1307], ["Mo", 0.9876, 0.8263, 0.0628], ["Te", 0.6554, 0.4944, 0.9934], ["Te", 0.6542, 0.4932, 0.1304], ["Mo", 0.9861, 0.3269, 0.0592], ["Te", 0.6539, 0.9922, 0.9935], ["Te", 0.654, 0.9934, 0.1298], ["Al", 0.5008, 0.4438, 0.338], ["O", 0.5198, 0.364, 0.5659], ["O", 0.9873, 0.131, 0.592], ["O", 0.4426, 0.3879, 0.2756], ["Y", 0.2902, 0.162, 0.2712], ["Y", 0.9791, 0.1075, 0.2952], ["O", 0.1806, 0.0332, 0.6322], ["O", 0.1962, 0.4133, 0.8453], ["O", 0.465, 0.1488, 0.3983], ["Al", 0.076, 0.2881, 0.5596], ["Y", 0.765, 0.4502, 0.8513], ["Al", 0.7406, 0.8959, 0.5058], ["Y", 0.44, 0.7809, 0.7528], ["O", 0.9468, 0.1976, 0.6899], ["Al", 0.8168, 0.0921, 0.5751], ["O", 0.1199, 0.1267, 0.7562], ["O", 0.7115, 0.0805, 0.6325], ["O", 0.0324, 0.4842, 0.7817], ["O", 0.6065, 0.3656, 0.6754], ["Al", 0.2737, 0.5301, 0.8], ["Al", 0.6647, 0.437, 0.4188], ["Al", 0.9965, 0.4888, 0.7193], ["O", 0.8501, 0.3578, 0.6959], ["O", 0.8687, 0.0541, 0.5088], ["Al", 0.7819, 0.837, 0.7206], ["O", 0.4309, 0.6417, 0.6995], ["O", 0.7428, 0.2768, 0.3485], ["O", 0.5999, 0.3837, 0.3578], ["Y", 0.6831, 0.5066, 0.6089], ["O", 0.6673, 0.6717, 0.7459], ["O", 0.118, 0.0452, 0.3148], ["Al", 0.0975, 0.6323, 0.8189], ["O", 0.0017, 0.6269, 0.7022], ["O", 0.3973, 0.1486, 0.7131], ["Al", 0.6639, 0.0039, 0.3698], ["O", 0.0938, 0.7749, 0.8175], ["Al", 0.0161, 0.0586, 0.52], ["Al", 0.1363, 0.3835, 0.2683], ["Y", 0.3844, 0.7262, 0.4583], ["O", 0.7719, 0.5957, 0.4242], ["O", 0.0056, 0.777, 0.6284], ["O", 0.5529, 0.0392, 0.3416], ["Al", 0.5763, 0.0491, 0.5931], ["Y", 0.875, 0.3847, 0.5282], ["O", 0.2334, 0.7725, 0.6188], ["O", 0.3964, 0.6276, 0.3921], ["O", 0.2761, 0.8143, 0.51], ["Y", 0.0357, 0.6092, 0.6164], ["Y", 0.2677, 0.2729, 0.4543], ["O", 0.1556, 0.2154, 0.5265], ["O", 0.6827, 0.0967, 0.5387], ["Al", 0.0156, 0.7752, 0.6974], ["O", 0.8647, 0.8687, 0.3104], ["O", 0.9699, 0.2951, 0.2822], ["O", 0.2732, 0.1098, 0.8751], ["O", 0.9783, 0.8439, 0.3858], ["Al", 0.589, 0.0128, 0.4776], ["O", 0.8343, 0.9721, 0.7625], ["O", 0.256, 0.668, 0.799], ["O", 0.4824, 0.8799, 0.5956], ["Y", 0.4628, 0.0029, 0.2666], ["Al", 0.4835, 0.1011, 0.7518], ["Al", 0.5701, 0.2195, 0.3441], ["Al", 0.8261, 0.6825, 0.4822], ["Al", 0.3125, 0.9843, 0.4945], ["Al", 0.4175, 0.2231, 0.8452], ["O", 0.8335, 0.4708, 0.5955], ["Y", 0.1977, 0.9914, 0.7912], ["O", 0.4508, 0.4277, 0.7276], ["O", 0.6422, 0.8614, 0.7044], ["O", 0.3171, 0.2814, 0.6504], ["Al", 0.3432, 0.5159, 0.5583], ["Y", 0.5652, 0.7569, 0.628], ["O", 0.9651, 0.9132, 0.5601], ["O", 0.0477, 0.7856, 0.286], ["O", 0.3521, 0.1652, 0.4905], ["Al", 0.7785, 0.6261, 0.7644], ["O", 0.7015, 0.5764, 0.5238], ["Al", 0.1768, 0.2832, 0.7969], ["O", 0.3942, 0.462, 0.506], ["Y", 0.316, 0.9587, 0.663], ["O", 0.4505, 0.5592, 0.6088], ["O", 0.5915, 0.8685, 0.4883], ["Al", 0.5371, 0.4585, 0.5132], ["Al", 0.5032, 0.2129, 0.4615], ["O", 0.8492, 0.0052, 0.236], ["O", 0.2826, 0.9895, 0.2391], ["Al", 0.3834, 0.9771, 0.3872], ["O", 0.4783, 0.1811, 0.2895], ["Y", 0.7499, 0.0741, 0.7126], ["Al", 0.939, 0.3128, 0.6539], ["O", 0.8215, 0.6508, 0.8286], ["Y", 0.3426, 0.1811, 0.578], ["O", 0.6376, 0.8474, 0.3708], ["Al", 0.0183, 0.8825, 0.3216], ["O", 0.0084, 0.9381, 0.8238], ["Y", 0.2929, 0.4476, 0.6688], ["O", 0.7381, 0.8979, 0.5763], ["Y", 0.9978, 0.3603, 0.8536], ["O", 0.2733, 0.7585, 0.2561], ["O", 0.306, 0.9204, 0.3301], ["Al", 0.5046, 0.5818, 0.7448], ["O", 0.2054, 0.4086, 0.5923], ["O", 0.9612, 0.7889, 0.9102], ["Al", 0.8415, 0.8528, 0.6077], ["Al", 0.7075, 0.345, 0.718], ["O", 0.9199, 0.3753, 0.437], ["Al", 0.9762, 0.0476, 0.795], ["O", 0.2223, 0.5072, 0.2257], ["Al", 0.1141, 0.6937, 0.488], ["O", 0.6977, 0.1455, 0.2521], ["Y", 0.7674, 0.7632, 0.3832], ["O", 0.8876, 0.7637, 0.7309], ["O", 0.7219, 0.7033, 0.6275], ["O", 0.0039, 0.7553, 0.4784], ["O", 0.217, 0.9707, 0.5462], ["Al", 0.9647, 0.7844, 0.8449], ["O", 0.3322, 0.289, 0.8092], ["O", 0.6842, 0.3138, 0.4501], ["O", 0.7927, 0.2825, 0.8445], ["O", 0.4848, 0.0717, 0.4949], ["O", 0.5679, 0.3357, 0.8606], ["O", 0.2226, 0.4086, 0.7506], ["O", 0.1626, 0.2549, 0.2642], ["O", 0.4539, 0.9104, 0.4267], ["O", 0.2169, 0.4959, 0.3193], ["Al", 0.078, 0.9017, 0.4383], ["O", 0.1737, 0.3851, 0.422], ["O", 0.7504, 0.469, 0.763], ["Al", 0.7764, 0.2623, 0.414], ["O", 0.9123, 0.2792, 0.5884], ["O", 0.4127, 0.0955, 0.8098], ["O", 0.1598, 0.8959, 0.7187], ["O", 0.163, 0.6085, 0.4482], ["O", 0.9918, 0.5352, 0.8686], ["O", 0.4542, 0.7055, 0.2864], ["O", 0.0786, 0.0339, 0.4627], ["O", 0.3597, 0.3816, 0.3746], ["O", 0.4391, 0.949, 0.7276], ["Al", 0.4425, 0.302, 0.6914], ["Y", 0.068, 0.11, 0.6702], ["Al", 0.2824, 0.4718, 0.3741], ["Al", 0.2965, 0.6321, 0.2696], ["Al", 0.0937, 0.9101, 0.5886], ["O", 0.4414, 0.6194, 0.7972], ["Al", 0.081, 0.4388, 0.4508], ["Al", 0.5145, 0.7041, 0.3444], ["O", 0.0499, 0.3724, 0.5118], ["O", 0.5902, 0.61, 0.3467], ["O", 0.344, 0.6552, 0.5424], ["O", 0.7014, 0.0984, 0.4282], ["O", 0.016, 0.1924, 0.8235], ["Al", 0.2044, 0.8449, 0.2765], ["O", 0.8116, 0.0967, 0.3385], ["O", 0.4617, 0.0933, 0.6077], ["O", 0.0283, 0.5832, 0.5345], ["O", 0.6459, 0.189, 0.7428], ["Al", 0.8116, 0.2195, 0.3022], ["O", 0.2392, 0.9357, 0.4329], ["O", 0.8891, 0.93, 0.6673], ["O", 0.0741, 0.4658, 0.6652], ["Al", 0.3317, 0.7809, 0.5691], ["O", 0.7865, 0.8021, 0.4702], ["O", 0.5247, 0.3775, 0.456], ["H", 0.8645, 0.9859, 0.2022], ["H", 0.8299, 0.8743, 0.2775], ["H", 0.7318, 0.1055, 0.2305], ["H", 0.4088, 0.4347, 0.259], ["H", 0.7143, 0.2075, 0.8371], ["H", 0.0271, 0.8661, 0.9243], ["H", 0.3841, 0.3477, 0.7817], ["H", 0.2245, 0.1346, 0.8956]]}, "structure_after_r2scan": {"lattice_angstrom": [[12.271, 0.0, 0.0], [-6.135, 10.627, 0.0], [0.0, 0.0, 26.241]], "sites_fractional": [["Mo", 0.0757, 0.6677, 0.0595], ["Te", 0.7424, 0.3356, 0.993], ["Te", 0.7451, 0.3345, 0.1315], ["Mo", 0.2469, 0.0001, 0.0618], ["Te", 0.9037, 0.661, 0.9927], ["Te", 0.9112, 0.6667, 0.1301], ["Mo", 0.079, 0.1727, 0.062], ["Te", 0.7443, 0.8339, 0.9919], ["Te", 0.7425, 0.8315, 0.1287], ["Mo", 0.2455, 0.5003, 0.0611], ["Te", 0.9118, 0.1691, 0.9924], ["Te", 0.911, 0.1709, 0.1296], ["Mo", 0.4072, 0.8311, 0.0611], ["Te", 0.0779, 0.4989, 0.9923], ["Te", 0.0772, 0.5019, 0.1288], ["Mo", 0.4087, 0.3339, 0.0616], ["Te", 0.0786, 0.0045, 0.9958], ["Te", 0.0781, 0.0011, 0.1292], ["Mo", 0.5758, 0.6687, 0.0606], ["Te", 0.2447, 0.3343, 0.9922], ["Te", 0.2447, 0.3368, 0.1311], ["Mo", 0.7459, 0.0009, 0.0611], ["Te", 0.4096, 0.6673, 0.9918], ["Te", 0.4092, 0.6665, 0.1301], ["Mo", 0.5785, 0.1699, 0.0625], ["Te", 0.244, 0.8344, 0.9917], ["Te", 0.2408, 0.8306, 0.1298], ["Mo", 0.7416, 0.4984, 0.063], ["Te", 0.4126, 0.1684, 0.9939], ["Te", 0.41, 0.1689, 0.1307], ["Mo", 0.9085, 0.8306, 0.0607], ["Te", 0.5766, 0.5003, 0.9934], ["Te", 0.5748, 0.5019, 0.1302], ["Mo", 0.9084, 0.3341, 0.0607], ["Te", 0.5769, 0.0012, 0.9941], ["Te", 0.5751, 0.9979, 0.1294], ["Al", 0.5163, 0.4403, 0.3376], ["O", 0.5362, 0.3638, 0.5666], ["O", 0.0036, 0.1305, 0.5918], ["O", 0.4581, 0.3843, 0.2753], ["Y", 0.3058, 0.1587, 0.2701], ["Y", 0.9971, 0.1064, 0.2957], ["O", 0.1967, 0.0342, 0.6319], ["O", 0.2102, 0.4121, 0.8459], ["O", 0.4819, 0.1453, 0.3987], ["Al", 0.0938, 0.2875, 0.5598], ["Y", 0.7764, 0.4469, 0.8533], ["Al", 0.7574, 0.8944, 0.5057], ["Y", 0.4518, 0.7787, 0.7537], ["O", 0.9621, 0.1965, 0.6897], ["Al", 0.8335, 0.0916, 0.5745], ["O", 0.1339, 0.1254, 0.7567], ["O", 0.7287, 0.0813, 0.6324], ["O", 0.0467, 0.4788, 0.7814], ["O", 0.6228, 0.3654, 0.6766], ["Al", 0.2877, 0.5283, 0.8005], ["Al", 0.6803, 0.4343, 0.4189], ["Al", 0.0117, 0.4859, 0.7192], ["O", 0.8643, 0.3564, 0.6961], ["O", 0.8856, 0.0523, 0.5088], ["Al", 0.7978, 0.8362, 0.721], ["O", 0.4472, 0.6423, 0.7], ["O", 0.7564, 0.2714, 0.3486], ["O", 0.6146, 0.3801, 0.3582], ["Y", 0.7, 0.506, 0.6099], ["O", 0.6838, 0.6734, 0.7489], ["O", 0.1341, 0.0411, 0.3142], ["Al", 0.1093, 0.6291, 0.817], ["O", 0.0205, 0.6261, 0.7026], ["O", 0.4131, 0.1482, 0.7129], ["Al", 0.6786, 0.9999, 0.3693], ["O", 0.107, 0.7716, 0.813], ["Al", 0.0333, 0.0576, 0.5198], ["Al", 0.1487, 0.3812, 0.2667], ["Y", 0.4005, 0.7232, 0.4581], ["O", 0.7866, 0.593, 0.4247], ["O", 0.0242, 0.7757, 0.6287], ["O", 0.5653, 0.0323, 0.3418], ["Al", 0.5935, 0.05, 0.5928], ["Y", 0.8909, 0.3829, 0.5281], ["O", 0.2518, 0.7687, 0.62], ["O", 0.4116, 0.6247, 0.3916], ["O", 0.2921, 0.8113, 0.5103], ["Y", 0.0528, 0.6071, 0.6164], ["Y", 0.2874, 0.2747, 0.4545], ["O", 0.1733, 0.2142, 0.5268], ["O", 0.6995, 0.0956, 0.5383], ["Al", 0.0318, 0.7733, 0.6979], ["O", 0.8802, 0.8626, 0.3101], ["O", 0.9833, 0.2914, 0.2819], ["O", 0.2804, 0.1049, 0.8737], ["O", 0.9946, 0.8408, 0.3856], ["Al", 0.6037, 0.0092, 0.4773], ["O", 0.8495, 0.9721, 0.7625], ["O", 0.2686, 0.6653, 0.7984], ["O", 0.4996, 0.881, 0.5955], ["Y", 0.4778, 0.9989, 0.266], ["Al", 0.498, 0.1, 0.7522], ["Al", 0.585, 0.2169, 0.3441], ["Al", 0.8427, 0.6808, 0.4821], ["Al", 0.3284, 0.9818, 0.4948], ["Al", 0.428, 0.2194, 0.8459], ["O", 0.8496, 0.4692, 0.5957], ["Y", 0.2113, 0.99, 0.7904], ["O", 0.4677, 0.4293, 0.7276], ["O", 0.6593, 0.8612, 0.704], ["O", 0.3329, 0.2809, 0.6513], ["Al", 0.361, 0.5149, 0.559], ["Y", 0.5812, 0.7569, 0.6283], ["O", 0.9818, 0.9127, 0.5608], ["O", 0.0651, 0.7817, 0.2856], ["O", 0.3686, 0.1637, 0.491], ["Al", 0.7955, 0.6278, 0.7674], ["O", 0.719, 0.5755, 0.5243], ["Al", 0.1902, 0.2825, 0.7977], ["O", 0.412, 0.4616, 0.5064], ["Y", 0.3327, 0.9586, 0.6623], ["O", 0.4681, 0.5586, 0.6095], ["O", 0.6077, 0.8661, 0.4887], ["Al", 0.555, 0.458, 0.5137], ["Al", 0.5193, 0.2099, 0.4618], ["O", 0.873, 0.0008, 0.2365], ["O", 0.2985, 0.9876, 0.239], ["Al", 0.4015, 0.9743, 0.3866], ["O", 0.4929, 0.1773, 0.2899], ["Y", 0.7656, 0.0728, 0.7128], ["Al", 0.9515, 0.3102, 0.6535], ["O", 0.8392, 0.6524, 0.8322], ["Y", 0.3579, 0.1807, 0.5781], ["O", 0.6522, 0.8433, 0.3702], ["Al", 0.0341, 0.8782, 0.321], ["O", 0.021, 0.9342, 0.8232], ["Y", 0.3107, 0.4473, 0.6696], ["O", 0.7547, 0.8979, 0.5765], ["Y", 0.0124, 0.3602, 0.8555], ["O", 0.2994, 0.7639, 0.2551], ["O", 0.3194, 0.917, 0.3305], ["Al", 0.521, 0.5827, 0.7459], ["O", 0.2232, 0.4072, 0.5929], ["O", 0.0298, 0.8132, 0.9101], ["Al", 0.8575, 0.853, 0.608], ["Al", 0.7231, 0.3448, 0.7194], ["O", 0.9352, 0.3716, 0.4375], ["Al", 0.9906, 0.0462, 0.7957], ["O", 0.2252, 0.5049, 0.2235], ["Al", 0.1306, 0.6919, 0.4879], ["O", 0.7102, 0.1408, 0.2525], ["Y", 0.783, 0.7602, 0.3824], ["O", 0.9026, 0.761, 0.7311], ["O", 0.7384, 0.7036, 0.6281], ["O", 0.0197, 0.7527, 0.4782], ["O", 0.2355, 0.9684, 0.5475], ["Al", 0.9865, 0.7841, 0.8464], ["O", 0.3457, 0.2883, 0.8099], ["O", 0.6995, 0.3105, 0.4502], ["O", 0.8069, 0.2807, 0.8493], ["O", 0.5006, 0.0688, 0.4953], ["O", 0.5792, 0.3329, 0.8604], ["O", 0.2381, 0.4078, 0.7511], ["O", 0.1778, 0.2533, 0.264], ["O", 0.4693, 0.9073, 0.4273], ["O", 0.2333, 0.4922, 0.3177], ["Al", 0.0945, 0.8995, 0.4379], ["O", 0.1904, 0.3836, 0.4218], ["O", 0.7664, 0.4699, 0.7645], ["Al", 0.792, 0.2587, 0.414], ["O", 0.9278, 0.2778, 0.588], ["O", 0.4244, 0.0941, 0.8095], ["O", 0.1755, 0.8975, 0.7174], ["O", 0.1788, 0.6059, 0.4484], ["O", 0.0029, 0.5351, 0.8664], ["O", 0.4679, 0.6945, 0.2853], ["O", 0.0951, 0.0312, 0.4629], ["O", 0.3757, 0.3791, 0.3746], ["O", 0.4533, 0.9476, 0.728], ["Al", 0.4588, 0.3021, 0.6921], ["Y", 0.0843, 0.1097, 0.6705], ["Al", 0.2975, 0.4692, 0.3731], ["Al", 0.3112, 0.6289, 0.2668], ["Al", 0.1102, 0.9094, 0.589], ["O", 0.4546, 0.6184, 0.7975], ["Al", 0.097, 0.4365, 0.4508], ["Al", 0.5298, 0.6996, 0.3436], ["O", 0.0673, 0.3712, 0.5119], ["O", 0.6059, 0.6061, 0.3471], ["O", 0.363, 0.6547, 0.5428], ["O", 0.7162, 0.0949, 0.4278], ["O", 0.0301, 0.1914, 0.824], ["Al", 0.2218, 0.8427, 0.2758], ["O", 0.826, 0.093, 0.3383], ["O", 0.4789, 0.0939, 0.6082], ["O", 0.0445, 0.5818, 0.5344], ["O", 0.6607, 0.1882, 0.7437], ["Al", 0.826, 0.2152, 0.3018], ["O", 0.2552, 0.9329, 0.4335], ["O", 0.9054, 0.9294, 0.6676], ["O", 0.0876, 0.4627, 0.6649], ["Al", 0.3488, 0.7796, 0.5693], ["O", 0.8032, 0.8003, 0.4703], ["O", 0.5412, 0.3755, 0.4567], ["H", 0.8743, 0.9768, 0.2018], ["H", 0.8487, 0.8744, 0.2772], ["H", 0.7462, 0.1081, 0.2282], ["H", 0.4255, 0.4319, 0.2583], ["H", 0.7294, 0.2027, 0.8451], ["H", 0.0929, 0.901, 0.9128], ["H", 0.3999, 0.3484, 0.7835], ["H", 0.2338, 0.1288, 0.8961]]}, "definitions": "The barrier for holes is the channel's valence edge less the insulator's, and that for electrons is the insulator's conduction edge less the channel's. By our own rule, the glass's valence edge passes over one filled level for every 20 anions, which in oxides usually puts it 0.2 to 0.7 eV under the highest, and with nitrogen can put it further. Its conduction edge passes over up to as many empty levels that are spread over fewer than ten atoms.", "run_times": ["r²SCAN and HSE06 on the channel in our DFT code, 2 runs (3 to 12 atoms): 17 to 235 s each on 16 vCPUs (AMD EPYC, Intel Xeon).", "melt, quench and vibrations of the glass with PET-MAD, 6 runs (115 atoms): 1,015 to 2,264 s each on 4 vCPUs (AMD EPYC, Intel Xeon).", "r²SCAN relaxation of the glass in our DFT code, 6 runs (115 atoms): 102 to 998 s each on 16 vCPUs (AMD EPYC, Intel Xeon).", "levels of the glass in our DFT code, once with HSE06 and twice with dielectric-dependent PBE0, 6 runs (115 atoms): 194 to 282 s each on 16 vCPUs (AMD EPYC, Intel Xeon).", "melt and quench of the film with PET-MAD, 16 runs (172 atoms): 1,478 to 4,420 s each on 4 vCPUs (AMD EPYC, Intel Xeon).", "relaxation of the sheet on the film with PET-MAD and D3, 16 runs (208 atoms): 349 to 1,325 s each on 4 vCPUs (AMD EPYC, Intel Xeon).", "r²SCAN+rVV10 relaxation of the stack in our DFT code, 16 runs (208 atoms): 93 to 242 s each on 16 vCPUs (AMD EPYC, Intel Xeon)."]}